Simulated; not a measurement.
{"formula": "CoAsS", "space_group": "Pmn2_1", "property": "point defect", "of": {"defect": "Co vacancy"}, "method": {"name": "r²SCAN supercell at one k-point, searched from several starting structures in PBEsol, corrected for its size, and set against HSE06's band edges", "program": "VASP 6.6.1, with our DFT code for the band edges and the permittivity, and pydefect 0.10.1 for the correction", "known_error": "This sort of defect wasn't checked systematically, but donors' levels deeper than 0.1 eV were 0.4 eV from measured ones on average, and anion vacancies' 0.6 eV; formation energies were 0.5 eV off for Schottky and Frenkel pairs, nearly all in halides, and a like calculation of neutral oxygen vacancies was 0.8 eV off; those tests had no host whose gap r²SCAN closes."}, "notes": ["Two or more of the vacancy's holes can bond the anions around it in many ways, and the search began from few of those. In our tests on cations' vacancies a wider one lowered some states by over 1 eV, and changed the stable charges of 25 of 38, mostly by adding a positive one low in the gap. So at the charges that hold that many holes the energy may be too high, and a stable charge or a level may be missing or wrong."], "caution": "Some of these results are doubtful; see the notes after them.", "values": {"host_band_gap_eV": 0.82, "stable_charges": [0, -1, -2], "further_charges_may_be_stable": true, "transition_levels": [{"charges": "0/-1", "above_valence_band_eV": null, "below_conduction_band_eV": null}, {"charges": "-1/-2", "above_valence_band_eV": 0.41, "below_conduction_band_eV": 0.41}], "formation_energy_with_fermi_level_at_valence_band_top_eV": {"0": null, "-1": 2.33, "-2": 2.74, "-3": 4.34}, "formation_energy_with_fermi_level_in_mid_gap_eV": 1.92, "growth_for_these_energies": {"favours_the_defect": "most", "chemical_potentials_from_elements_at_0_K_eV": {"Co": -1.11}, "in_equilibrium_with": ["solid As₄S₄ from the Materials Project"]}, "opposite_growth": {"chemical_potentials_from_elements_at_0_K_eV": {"Co": 0.0}, "in_equilibrium_with": ["elemental Co"], "adds_to_formation_energy_eV": 1.11}, "unpaired_electrons": {"-1": 2, "-2": 1}, "capture_of_a_carrier": {"charge_before": -2, "captures": "hole", "zero_phonon_line_eV": 0.41, "relaxation_energy_eV": 0.07, "mean_phonon_energy_meV": null, "huang_rhys_factor": null, "classical_barrier_to_nonradiative_capture_eV": null, "emission_peak_if_radiative_eV": 0.34, "emission_width_at_300_K_eV": 0.15}}, "structure": {"cell": {"a": 3.467, "b": 4.585, "c": 5.546}, "sites": [["Co", "2a", 0, 0.2388, 0], ["As", "2a", 0, 0.4585, 0.3758], ["S", "2a", 0, 0.0512, 0.6258]], "relaxed_in": "r²SCAN", "starting_structure": "a measured one from the Crystallography Open Database"}, "ground_state": {"method": "r²SCAN", "program": "our DFT code", "energy_above_hull_meV_per_atom": 0, "magnetic_order": "none"}, "notes_on_the_results": {"notes": ["Charges from +3 to −3 were calculated, in a supercell of 60 atoms whose images lie 10.0 Å apart. There, at one mean-value k-point, away from Γ, VASP relaxed 19 defect structures with PBEsol, and then, with r²SCAN, the best at each charge that the defect held. A relaxation stops, often at its first step in the second functional, once it is predicted to gain under 4 meV more in the first or 8 meV in the second, and that gain is counted. One that runs out of steps may have up to 50 meV left. The size correction (after Kumagai and Oba) uses a static permittivity of 20 to 23 by axis. That permittivity may not be converged.", "Aligned by the mean electrostatic potential, HSE06's valence-band top lies 0.28 eV below r²SCAN's, and its conduction-band bottom 0.50 eV above r²SCAN's, whose gap is 0.05 eV with the supercell's settings. Since its bands meet or nearly do, r²SCAN's edges needn't be the same states as HSE06's, so whatever rests on them is rough. Unless it is said below, a deep level stays put while those edges move, so its depth changes by that edge's shift.", "The level (0/−1) isn't given: a further hole may well be held like the one before it, but this method can't show how deeply. It isn't known whether the defect can turn positive.", "At a charge of −1, with two unpaired electrons and 71% of the atoms' spin on six Co and two As, its 3 nearest S (at first 2.25 to 2.29 Å away) move about 0.05 Å outwards, and its 3 nearest As (at first 2.32 Å away) move by under 0.05 Å on average. At a charge of −2, with one unpaired electron and 50% of the atoms' spin on two Co and one As, its 3 nearest S (at first 2.25 to 2.29 Å away) move about 0.05 Å outwards, and its 3 nearest As (at first 2.32 Å away) move about 0.05 Å inwards.", "At a charge of −2 the defect can capture a hole from the valence-band top, which frees 0.41 eV. The atoms then move, by 1.2 amu^½ Å in mass-weighted distance, and give 0.07 eV to phonons, so the emission peaks at 0.34 eV. They relax too little within the cell for the phonons' energy to be told from noise, but by a classical estimate the band is 0.15 eV wide at half its height at 300 K. As it came, that energy is 28 meV, for a Huang–Rhys factor of 2.7, which is only for information. The two states' parabolas cross 0.39 eV up, which is the classical barrier to capture without light. Any error in HSE06's gap passes into these energies. With so little relaxation the barrier can't be told from noise either. In our tests in GaN, this method's emission peaks were 0.15 to 0.9 eV too low.", "These further numbers aren't settled. By r²SCAN's own states, at +1, 0, −1, −2 and −3, (0/−1) lies 0.48 eV inside the valence band. A carrier in a wide orbital is counted from its band edge there, and moves with it from r²SCAN to HSE06. The energy of so spread a hole depends on the cell. At its one k-point, the perfect crystal's highest filled level lies 0.57 eV below the valence-band top.", "These numbers aren't settled, and are only for information. With the Fermi level at the valence-band top, the formation energy came out at 3.43 eV at a charge of +1 and 2.31 eV or less at 0. A bound isn't a run's energy, but that of the next charge with a weakly bound carrier added.", "At a charge of −3, where it isn't stable, the last carriers may be the band's own, which only so small a cell holds near the defect. The level (−1/−2) lies inside r²SCAN's own conduction band, and would leave the gap if it moved with that edge to HSE06's. Each charge's spin was chosen at a k-point that splits degenerate levels, and in PBEsol unless another came close there, so a higher one may be the true one. HSE06 may make the gap of a non-magnetic compound of Co far too wide, as it does pyrite's by over 1 eV, so levels may lie nearer one edge or both than is given. The edges' error also passes into the formation energies of charged states, and of those with a shallow or localised carrier.", "The remaining notes are on the crystal's structure and ground state.", "The crystal's relaxation began in space group P2_1 with 6 atoms in the primitive cell, and ended within 0.03 Å of the higher symmetry of space group Pmn2_1.", "In r²SCAN, a gap as narrow as this crystal's is often half the real one, or less."]}, "run_times": {"this_property": ["Our DFT code, r²SCAN single point (6 atoms, 96 k-points): 7 s on 4 vCPUs (AMD EPYC).", "Our DFT code, HSE06 single point with band energies (6 atoms, 192 k-points, bands at 5 k-points): 79 s on 16 vCPUs (AMD EPYC).", "Our DFT code, HSE06 single point (6 atoms, 192 k-points): 46 s on 16 vCPUs (AMD EPYC).", "Our DFT code, r²SCAN single point with band energies (6 atoms, 250 k-points, bands at 4 k-points): 9 s on 4 vCPUs (AMD EPYC).", "Our DFT code, r²SCAN DFPT Γ-point phonons, permittivity and Born charges with their ground state (6 atoms, 240 k-points, further k-points of its own for the field's response): 31 s on 16 vCPUs (AMD EPYC).", "pydefect, finite-size charge corrections, 23 runs: 1 to 3 s each on 4 vCPUs (AMD EPYC), summing to 49 s.", "Its runs, timed or not, include those on the perfect crystal, and any on an element, but not those behind its hull of competing phases."]}}